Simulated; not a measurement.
{"formula": "RbAgPaTe3", "space_group": "P2_1/m", "property": "effective masses", "method": {"name": "r²SCAN+rVV10 without spin–orbit coupling or phonons, as the bare bands' conductivity masses, averaged over each edge's carriers at 300 K", "program": "The DFT code and BoltzTraP2 26.3.1"}, "notes": ["A carrier's mass is the harmonic mean over directions.", "The distance to the next band is the least at one k-point, among the states within 0.1 eV of the edge.", "The masses are averaged over magnetic domains.", "The moments are held in their order, which a real crystal may have lost at 300 K. Another order, even of nearly the same energy, can halve or double a heavy mass.", "Values are capped at 50 mₑ. A heavier mass is only rough, and the interpolation's noise can make it far too light.", "In reality an actinide's 5f bands are much changed by spin–orbit coupling and by correlation, which are left out, so the figures for any edge that is made of them are only a rough guide.", "The remaining notes are on the crystal's structure and ground state.", "Few compounds of Pa have been made, so a missing competing phase is likelier than usual.", "A partly filled 5f shell has several states in r²SCAN, and a calculation can end in one that is up to 0.1 eV per atom above the lowest, with another gap and another ranking of the magnetic orders.", "With moments on an open 5f shell, the gap in r²SCAN+rVV10 was typically one to two thirds of HSE06's in our tests, both without spin–orbit coupling, which may narrow them.", "With spin–orbit coupling a gap in r²SCAN+rVV10 is usually too narrow, so it needn't be nearer the real one than the gap without.", "r²SCAN+rVV10 can choose the wrong magnetic order, or give one to a crystal that really has none."], "caution": "Some of these results are doubtful; see the notes after them.", "structure": {"cell": {"a": 9.603, "b": 4.515, "c": 10.45, "beta": 108.61}, "sites": [["Rb", "2e", 0.2854, 0.25, 0.2428], ["Ag", "2e", 0.4198, 0.25, 0.9107], ["Pa", "2e", 0.8119, 0.25, 0.3387], ["Te", "2e", 0.3947, 0.25, 0.6316], ["Te", "2e", 0.7368, 0.25, 0.0365], ["Te", "2e", 0.9595, 0.25, 0.6547]], "relaxed_in": "r²SCAN+rVV10", "starting_structure": "a calculated one, made by putting other elements into a structure from the Materials Project or the Crystallography Open Database and relaxing it with the learned potential PET-OMat"}, "values": {"electron_mass_mₑ": 23, "electron_masses_by_direction_mₑ": {"along b": 13, "at 4° from a": 21, "at 4° from the normal to the ab plane": "over 50"}, "electron_density_of_states_mass_mₑ": 9.5, "effective_density_of_conduction_states_at_300_K_per_cm3": 7.3e+20, "distance_to_the_next_conduction_band_of_its_spin_eV": 0.03, "hole_mass_mₑ": "over 50", "hole_masses_by_direction_mₑ": {"along [101]": 36, "along b": "over 50", "at 4° from [10−1]": "over 50"}, "hole_density_of_states_mass_mₑ": 17, "effective_density_of_valence_states_at_300_K_per_cm3": 1.8e+21, "distance_to_the_next_valence_band_of_its_spin_eV": 0.03}, "ground_state": {"method": "r²SCAN+rVV10", "program": "dft", "energy_above_hull_meV_per_atom": 30, "magnetic_order": "antiferromagnetic"}, "notes_on_the_results": {"notes": ["Electrons: 12.7 mₑ along b, 21.4 at 4° from a and 160 at 4° from the normal to the ab plane, with a harmonic mean of 22.7. Their density-of-states mass, with all bands and valleys, is 9.48 mₑ. At the edge's own wavevector, the next band of its spin lies 0.11 eV higher. Among the states within 0.1 eV of the edge, that vertical distance falls to about 0.03 eV.", "Holes: 36.4 mₑ along [101], 230 along b and 810 at 4° from [10−1], with a harmonic mean of 91. Their density-of-states mass, with all bands and valleys, is 17.4 mₑ. At the edge's own wavevector, the next band of its spin lies 0.06 eV lower. Among the states within 0.1 eV of the edge, that vertical distance falls to about 0.03 eV.", "The gap of these bands, 0.71 eV, is well under HSE06's, 1.43, so their edges may be other states than the real ones, or have other shapes.", "The magnetic cell is twice as large as the crystal's primitive cell. That folds the bands, so the next band can be the same one, brought from another wavevector.", "The remaining notes are on the crystal's structure and ground state.", "The crystal's relaxation moved far from the starting structure.", "The crystal lies 30 meV per atom above another structure of this formula, one from OQMD in space group Cmcm.", "The ground state's moments on protactinium are the spins alone, without the orbital moments that spin–orbit coupling brings. The real moments on protactinium, and their order, may be quite different, or they may vanish.", "The ground state's band edges weren't searched for again with spin–orbit coupling, so its gap with that may be too wide."], "on_the_method": {"known_error": "We have no test on magnets or on bands as narrow as its electrons' and holes', whose masses depend strongly on the functional, and whose real carriers often hop as small polarons."}}, "run_times": {"this_property": ["r²SCAN+rVV10 single point with band energies, 5 runs (24 atoms, 48 k-points, spin-polarised): from 82 s (bands at 37 k-points) to 5.3 min (bands at 320 k-points) on 16 vCPUs (AMD EPYC), summing to 17 min.", "BoltzTraP2, band interpolation and Boltzmann transport (24 atoms, 22 bands, 245 irreducible k-points): 7 s on 4 vCPUs (Intel Xeon).", "Together these used 4.6 vCPU-hours."]}}